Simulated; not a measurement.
{"formula": "Co3Pt2", "space_group": "Fdd2", "property": "relaxed structure and formation energy", "method": {"name": "r²SCAN", "program": "our DFT code", "known_error": "On magnetic metals in our tests, it missed measured formation enthalpies by 0.08 eV per atom and volumes by 2% on average. Its competing phases and elements may have used any of our builds. Put on one zero, their energies agreed within 0.13 meV per atom in nine of ten, but about one magnetic run in fifty ended in another state."}, "notes": ["A learned potential took the relaxation's first steps, and DFT finished it. No distortion of lower symmetry was looked for, except any that an order of spins or orbitals brings, so the crystal may be unstable against one.", "The values with spin–orbit coupling rest on a further run, with no atom moved and the spins started along c. All the others leave it out. In our tests on six compounds, our DFT code and VASP differed by 0.01 eV per atom on average in the coupling's effect on the formation energy.", "The hull is built from a list of measured and predicted phases of these elements, in the same method. Most of those were relaxed by a learned potential and then loosely by DFT, which in a few left the potential's cell as it was.", "In our tests the cohesive energies of 22 transition metals missed by 0.4 eV per atom on average, and a compound carries its elements' errors in proportion.", "The states at the Fermi level are averaged over about 0.1 eV.", "A label such as Co1 counts that element's sites, in the structure's order.", "The formation energy is relative to ferromagnetic fcc Co (lower in r²SCAN than its usual form) and fcc Pt.", "Our list of phases has no other structure of this formula, so none was compared.", "r²SCAN puts the magnetic metals Cr, Fe and Co too low in energy beside many of their compounds, so one that has been made can seem unstable, most of all where that element is among its competing phases. In our tests, the formation energies of CoSb, Co₂P, Zr₂Co, HfCo₂, FeGe, FeSi and Cr₃Si lay about 0.1 to 0.2 eV per atom above measured ones, but those of Pt's alloys with Cr or Fe (CrPt₃, FePt, FePt₃ and Fe₃Pt) lay about as far below.", "r²SCAN can give a metal moments that are too large, or that the real one lacks, and can choose the wrong order."], "structure": {"cell": {"a": 8.748, "b": 12.684, "c": 4.676}, "sites": [["Co", "8a", 0, 0, 0], ["Co", "16b", 0.0478, 0.1057, 0.4088], ["Pt", "16b", 0.0419, 0.1983, 0.8968]], "relaxed_in": "r²SCAN", "before_relaxation": {"source": "a calculated one from the Alexandria database", "space_group": "Fdd2", "cell": {"a": 8.841, "b": 12.752, "c": 4.672}, "sites": [["Co", "8a", 0, 0, 0], ["Co", "16b", 0.0401, 0.1006, 0.4333], ["Pt", "16b", 0.0342, 0.1986, 0.9202]]}}, "values": {"formation_energy_eV_per_atom": -0.032, "energy_above_hull_meV_per_atom": 98, "cohesive_energy_eV_per_atom": 5.14, "band_gap_eV": 0.0, "states_at_fermi_level_per_eV_per_atom": 0.78, "unenhanced_sommerfeld_coefficient_mJ_per_K2_per_mol_of_atoms": 1.85, "density_g_per_cm3": 14.51, "volume_Å3_per_atom": 12.97, "magnetic_order": "ferromagnetic", "kind_of_order_is_decided_in_this_method": true, "net_moment_μB_per_formula_unit": 6.89, "formation_energy_with_spin_orbit_eV_per_atom": -0.021, "band_gap_with_spin_orbit_eV": 0.0, "states_at_fermi_level_with_spin_orbit_per_eV_per_atom": 0.79, "dimensions_of_bonding": 3, "is_polar": true, "nearest_neighbours_Å": {"Co–Co": 2.37, "Co–Pt": 2.54}, "neighbours": {"Co1": "4 Co (2 at 2.37 and 2 at 2.65 Å) and 6 Pt (2 at 2.54, 2 at 2.59 and 2 at 2.72 Å)", "Co2": "5 Co at 2.37 to 2.81 Å and 6 Pt at 2.56 to 2.68 Å", "Pt": "9 Co at 2.54 to 2.72 Å and 2 Pt at 2.78 Å"}, "lowest_mixture_of_other_formulas": [{"formula": "Co3Pt", "space_group": "P6_3/mmc", "share_of_atoms": 0.64, "formation_energy_eV_per_atom": -0.117, "structure_is_from": "the Materials Project"}, {"formula": "CoPt2", "space_group": "I4/mmm", "share_of_atoms": 0.36, "formation_energy_eV_per_atom": -0.152, "structure_is_from": "Alexandria"}], "energy_above_that_mixture_meV_per_atom": 98}, "run_times": {"relaxation_and_ground_state": ["The learned potential PET-OMat, first guess at the structure, which DFT may not use (10 atoms): 7 s on 4 vCPUs (Intel Xeon).", "Our DFT code, r²SCAN single point, 5 runs (10 atoms): from 13 s (324 k-points, light settings) to 2.5 min (768 k-points, spin-polarised) on 4 vCPUs, summing to 4.6 min.", "Our DFT code, r²SCAN single point, 8 runs (spin-polarised, light settings): from 11 s (10 atoms, 480 k-points) to 88 s (10 atoms, 324 k-points) on 16 vCPUs (AMD EPYC), summing to 5.1 min.", "Our DFT code, r²SCAN single point, 2 runs (20 atoms, spin-polarised): 5 s (240 k-points, light settings) and 8 s (378 k-points) on one H100 GPU.", "Our DFT code, r²SCAN relaxation, 2 runs (10 atoms, 324 k-points, spin-polarised): 55 s (8 steps) and 79 s (14 steps) on 16 vCPUs (AMD EPYC).", "Our DFT code, r²SCAN relaxation, 2 runs (spin-polarised): 5 s (10 atoms, 768 k-points, 4 steps) and 11 s (20 atoms, 140 k-points, 9 steps) on one H100 GPU.", "Our DFT code, r²SCAN single point (10 atoms, 324 k-points, spin-polarised, light settings): 1.8 min on 4 vCPUs (Intel Xeon 6975P-C).", "Our DFT code, r²SCAN single point with band energies (10 atoms, 768 k-points, bands at 298 k-points, spin-polarised): 5 s on one H100 GPU.", "Our DFT code, r²SCAN single point with density of states (10 atoms, 192 k-points, 1,536-point k-mesh for the density of states, spin-polarised): 72 s on 4 vCPUs (Intel Xeon 6975P-C).", "Our DFT code, r²SCAN+SOC single point with density of states (10 atoms, 192 k-points, 1,536-point k-mesh for the density of states): 3.9 min on 16 vCPUs (AMD EPYC).", "Together these used 3.5 vCPU-hours and 35 s of an H100."]}}